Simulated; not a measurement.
{"formula": "MgMo2O2(PO4)2", "space_group": "P1", "property": "effective masses", "method": {"name": "r²SCAN+U without spin–orbit coupling or phonons, as the bare bands' conductivity masses, averaged over each edge's carriers at 300 K", "program": "The DFT code and BoltzTraP2 26.3.1", "known_error": "We have no test on magnets, whose masses depend strongly on the functional and the U."}, "notes": ["A carrier's mass is the harmonic mean over directions.", "The distance to the next band is the least at one k-point, among the states within 0.1 eV of the edge.", "The moments are held in their order, which a real crystal may have lost at 300 K. Another order, even of nearly the same energy, can halve or double a heavy mass.", "Values are capped at 50 mₑ. A heavier mass is only rough, and the interpolation's noise can make it far too light.", "These masses can depend strongly on the U, and with the same U two codes differed by a quarter in one of our tests. Real carriers in such a crystal may hop as small polarons, which are left out.", "The remaining notes are on the crystal's structure and ground state.", "The gap in r²SCAN+U may be too narrow, but a U on Mo or W can also open a gap in a crystal that is really a metal.", "r²SCAN+U can choose the wrong magnetic order, or give one to a crystal that really has none."], "caution": "The crystal's structure or ground state is in some doubt; see the notes after the results.", "structure": {"cell": {"a": 5.309, "b": 5.491, "c": 7.296, "alpha": 108.14, "beta": 107.54, "gamma": 96.33}, "sites": [["Mg", "1a", 0, 0, 0], ["Mo", "1a", 0.7391, 0.3769, 0.7316], ["Mo", "1a", 0.7425, 0.4091, 0.2429], ["P", "1a", 0.072, 0.0204, 0.4823], ["P", "1a", 0.419, 0.7615, 0.9899], ["O", "1a", 0.0515, 0.725, 0.3742], ["O", "1a", 0.118, 0.6612, 0.8507], ["O", "1a", 0.3581, 0.1517, 0.6306], ["O", "1a", 0.4219, 0.0565, 0.0945], ["O", "1a", 0.4834, 0.6181, 0.1412], ["O", "1a", 0.6244, 0.7365, 0.8784], ["O", "1a", 0.6802, 0.4415, 0.4735], ["O", "1a", 0.8385, 0.3016, 1.0019], ["O", "1a", 0.8817, 0.0517, 0.6061], ["O", "1a", 0.9902, 0.1339, 0.3049]], "relaxed_in": "r²SCAN+U (U = 2.7 eV on Mo)", "starting_structure": "a calculated one from the Materials Project"}, "values": {"electron_mass_mₑ": 1.2, "electron_masses_by_direction_mₑ": {"along c": 0.42, "at 28° from [110]": "over 50", "at 3° from [1−10]": "over 50"}, "electron_density_of_states_mass_mₑ": 7.8, "effective_density_of_conduction_states_at_300_K_per_cm3": 5.4e+20, "distance_to_the_next_conduction_band_of_its_spin_eV": 0.2, "hole_mass_mₑ": 0.89, "hole_masses_by_direction_mₑ": {"along c": 0.3, "at 30° from [110]": 27, "at 7° from [1−10]": "over 50"}, "hole_density_of_states_mass_mₑ": 5.0, "effective_density_of_valence_states_at_300_K_per_cm3": 2.8e+20, "distance_to_the_next_valence_band_of_its_spin_eV": 0.42}, "ground_state": {"method": "r²SCAN+U", "program": "dft", "energy_above_hull_meV_per_atom": 38, "magnetic_order": "antiferromagnetic"}, "notes_on_the_results": {"notes": ["Electrons: 0.42 mₑ along c, 130 at 28° from [110] and 360 at 3° from [1−10], with a harmonic mean of 1.24. Their density-of-states mass, with all bands and valleys, is 7.76 mₑ. At the edge's own wavevector, the next band of its spin lies 0.30 eV higher. Among the states within 0.1 eV of the edge, that vertical distance falls to about 0.20 eV.", "Holes: 0.30 mₑ along c, 26.9 at 30° from [110] and 160 at 7° from [1−10], with a harmonic mean of 0.89. Their density-of-states mass, with all bands and valleys, is 4.98 mₑ. At the edge's own wavevector, the next band of its spin lies 0.56 eV lower. Among the states within 0.1 eV of the edge, that vertical distance falls to about 0.42 eV.", "The magnetic cell is twice as large as the crystal's primitive cell. That folds the bands, so the next band can be the same one, brought from another wavevector.", "The remaining notes are on the crystal's structure and ground state.", "Started from a learned potential's guess instead, DFT relaxes the crystal into another form, with space group P1 and 12.37 Å³ per atom, which is 6 meV per atom lower, and which the energy above the hull doesn't count."]}, "run_times": {"this_property": ["r²SCAN+U single point with band energies, 6 runs (30 atoms, 120 k-points, spin-polarised): from 46 s (bands at 1 k-point) to 3.3 min (bands at 262 k-points) on 16 vCPUs (AMD EPYC), summing to 15 min.", "BoltzTraP2, band interpolation and Boltzmann transport (30 atoms, 6 bands, 619 irreducible k-points): 10 s on 4 vCPUs (AMD EPYC).", "Together these used 4.0 vCPU-hours."]}}